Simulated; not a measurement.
{"material": "amorphous SiO₂/largely crystalline HfO₂ with an oxide layer of 50% Ba and 50% Nd", "family": "dipole layers between amorphous silica and largely crystalline hafnia", "design": {"dopant": "Ba", "codopant": "Nd", "share": 50}, "added_cations_1e14_per_cm2": {"Ba": 3.63, "Nd": 3.63}, "method": "Learned potentials made this structure. NEP89 quenched the two films, and PET-MAD relaxed them, and then, with every mass set to 25 u, melted the middle of the stack at 5000 K, held it at 3200 K for 4.5 ps, cooled it to 1400 K in 9 ps and then to 100 K, and relaxed it. r²SCAN in our DFT code at 500 eV (PAW, Γ point, dipole correction) then relaxed it for up to 12 steps, towards 0.12 eV/Å. Atoms tagged 0 stayed where the potentials put them, and those tagged 2 moved as one body. The undoped stacks' and crystalline oxides' values were calculated beforehand in our DFT code, with the same PAW files. A threshold shift is the vacuum step of a blank, which is the same stack with a layer of HfO₂, less this stack's. The learned potential is poor for open 4f shells, so it melted La in place of Nd, and only the DFT relaxation tells the two apart. There Nd is trivalent, with its 4f electrons held in the core, so their levels are left out of the gap.", "check_against_measurements": "This method missed its check: for six elements, differences between mean shifts were 0.32 V off, where 0.25 was allowed and predicting no change gives 0.44. That supports a large change's direction, and not its size. The other quantities are unchecked. No measured shift was compared for Ba. No measured shift was compared for Nd.", "limits": "There is no silicon channel, gate metal or fixed charge, and the layer was put at the interface by hand. The potentials have no explicit long-range electrostatics. PET-MAD's energies favour large dipoles more than r²SCAN's do, so it probably exaggerates differences between layers. The slab's free faces can set its gap. The melt's height is fixed by an assumed volume for each oxide, which the added thickness mostly repeats.", "note": "This is one small glass. Its step scatters from glass to glass by 0.6 to 1.2 V, depending on the layer, so only the mean of many is a prediction. A state's shares are as our DFT code divides it among the atoms, and another division would give other shares.", "caution": "Some of these results are doubtful; see the notes after them.", "zero_of_the_shifts": "The blank only adds HfO₂ to HfO₂, which should shift nothing, yet its vacuum step lies 0.26 ± 0.05 V from that of the stack with no layer, for an unknown cause. So the zero of these shifts is unsure by about that much, and those from the blank were mostly more negative than the measured ones.", "threshold_shift_of_all_cells_V": {"mean": -1.04, "standard_error": 0.076, "cells": 128, "mean_from_the_stack_with_no_layer": -0.775}, "r2SCAN": {"vacuum_step_hafnia_less_silica_eV": 0.47, "slab_gap_eV": 3.669, "highest_filled_state_shares": {"O": 0.94, "Si": 0.0, "Hf": 0.03, "Nd": 0.01, "Ba": 0.01}, "lowest_empty_state_shares": {"O": 0.67, "Si": 0.18, "Hf": 0.01, "Nd": 0.08, "Ba": 0.06}, "threshold_shift_V": -1.76, "largest_force_left_eV_per_angstrom": 0.074, "dopants": {"Ba": {"effective_coordination_number": 5.18, "oxygen_bond_angstrom": 2.666, "share_of_its_oxygens_on_Si": 0.5, "share_of_its_oxygens_on_Hf": 0.44}, "Nd": {"effective_coordination_number": 4.73, "oxygen_bond_angstrom": 2.316, "share_of_its_oxygens_on_Si": 0.45, "share_of_its_oxygens_on_Hf": 0.55}}, "Si_O_Si_bridges": 43, "oxygens_on_one_Si": 10, "O_O_bonds": 0}, "structure_from_the_learned_potentials": {"cell_angstrom": [10.5, 10.5, 30.0], "elements": "O O O Si O Si Si Si Si O O O Si O O Si O O Si O Si O O Si O Si O Si O Si O O O O O Si O O Si O Si O O O O O O Si O O O O O O O Si O Si Si Si Si O Si O O O O O Si O O O O Hf O Hf Hf O O O O O O O O O Hf Hf O O O Hf O Hf O O O O Hf O Hf O O O Hf O Hf Hf O O O O Hf Hf Hf O Hf Hf O Hf O O O Hf Hf Hf O O O Hf O Hf O O O O O O O O Hf O O O Nd Nd Ba O O O Ba Ba O O O O Nd O Nd O Ba O", "tags": "101001111001011111000011000010001111110101010010000100011110101101010100221221221222211121211122222122112111212212211112111122121221112121111222111111111111111111", "positions_angstrom": [[5.536, 6.388, 10.91], [8.64, 5.703, 7.777], [1.949, 9.743, 9.343], [5.654, 4.928, 6.967], [6.681, 10.021, 9.076], [6.06, 0.957, 9.341], [3.72, 3.38, 16.278], [4.516, 5.158, 11.158], [1.757, 4.866, 9.502], [6.353, 4.644, 8.414], [8.553, 8.902, 7.659], [1.379, 2.935, 18.77], [1.719, 0.686, 8.758], [8.502, 0.318, 12.618], [7.542, 6.896, 12.578], [9.681, 0.269, 11.475], [4.939, 0.66, 10.541], [10.048, 1.857, 11.319], [2.967, 1.622, 6.189], [2.766, 3.223, 5.878], [8.082, 9.222, 9.156], [2.188, 3.916, 8.247], [7.636, 7.884, 10.027], [1.021, 2.55, 11.178], [8.873, 7.211, 5.63], [7.969, 4.474, 8.624], [9.904, 9.843, 5.618], [2.728, 4.519, 6.831], [4.117, 2.469, 15.015], [0.227, 0.651, 6.159], [0.451, 7.987, 6.999], [4.494, 1.259, 5.695], [8.405, 2.18, 14.614], [9.135, 10.069, 10.092], [8.063, 4.336, 10.244], [2.723, 8.374, 9.588], [1.71, 1.696, 9.988], [4.055, 4.801, 12.649], [8.563, 2.838, 6.236], [1.771, 0.867, 16.833], [8.208, 5.837, 6.206], [7.135, 1.908, 10.063], [2.876, 1.287, 7.783], [6.145, 0.867, 13.647], [8.455, 3.114, 7.85], [5.592, 3.574, 6.102], [0.534, 9.982, 11.928], [9.53, 8.482, 6.445], [0.432, 0.506, 7.774], [6.58, 5.996, 6.159], [1.726, 0.815, 5.497], [2.029, 7.902, 11.012], [4.114, 5.325, 7.093], [0.811, 6.047, 8.786], [7.326, 1.817, 5.821], [6.711, 7.462, 11.334], [3.329, 9.89, 12.137], [4.643, 9.639, 11.163], [1.836, 9.021, 12.256], [1.43, 6.865, 7.534], [7.601, 1.504, 13.416], [1.761, 5.754, 6.382], [6.988, 3.276, 10.881], [0.85, 4.082, 10.586], [8.563, 4.352, 5.55], [3.189, 5.322, 10.188], [5.712, 1.647, 7.934], [4.264, 8.7, 9.906], [5.797, 2.002, 6.363], [5.904, 8.863, 11.839], [2.737, 7.598, 8.164], [9.898, 2.016, 5.855], [8.171, 3.098, 22.69], [9.645, 10.097, 24.074], [4.21, 6.842, 18.549], [9.646, 3.097, 24.075], [1.807, 8.347, 22.971], [6.803, 10.185, 18.832], [0.44, 4.845, 24.442], [2.92, 6.597, 22.687], [1.396, 6.782, 18.838], [5.641, 6.599, 22.493], [8.499, 1.348, 24.503], [3.248, 4.847, 24.501], [8.169, 6.6, 22.691], [4.364, 4.787, 20.228], [5.401, 3.105, 20.419], [2.587, 1.254, 18.788], [0.44, 8.348, 24.445], [8.702, 8.532, 16.93], [5.64, 10.097, 22.494], [5.353, 10.111, 20.269], [1.48, 4.833, 20.787], [0.139, 6.616, 20.382], [0.394, 3.096, 22.487], [5.688, 1.347, 24.45], [2.922, 3.097, 22.686], [8.5, 8.349, 24.503], [4.394, 3.096, 24.077], [3.845, 2.554, 17.694], [7.058, 1.348, 22.978], [3.247, 1.348, 24.5], [7.253, 5.844, 15.821], [1.418, 9.971, 18.943], [7.059, 4.848, 22.977], [9.504, 8.429, 20.399], [5.41, 6.68, 20.316], [8.037, 1.39, 19.297], [0.391, 10.096, 22.488], [6.822, 4.943, 20.847], [0.392, 6.598, 22.488], [8.501, 4.85, 24.502], [5.689, 6.393, 16.86], [7.056, 8.349, 22.98], [1.81, 4.846, 22.971], [4.227, 1.506, 20.223], [2.788, 8.342, 19.053], [0.196, 3.104, 20.389], [6.726, 6.515, 18.66], [4.391, 10.097, 24.078], [9.486, 4.782, 20.695], [7.3, 2.912, 12.43], [9.352, 10.383, 18.699], [8.102, 4.826, 19.275], [1.808, 1.348, 22.971], [9.645, 6.598, 24.074], [6.771, 8.304, 20.692], [5.689, 4.847, 24.447], [1.526, 1.326, 20.773], [4.392, 6.596, 24.077], [5.644, 3.096, 22.493], [8.173, 8.432, 18.827], [9.19, 6.491, 18.876], [9.442, 1.413, 20.73], [3.247, 8.347, 24.499], [1.521, 8.333, 20.87], [0.44, 1.348, 24.442], [5.419, 8.032, 15.885], [4.245, 8.369, 20.584], [6.741, 1.316, 20.872], [0.109, 10.146, 20.438], [2.919, 10.098, 22.687], [8.168, 10.098, 22.69], [5.688, 8.347, 24.452], [0.516, 9.448, 16.79], [8.144, 4.834, 14.033], [7.475, 8.596, 14.618], [1.687, 8.374, 13.684], [9.22, 3.107, 18.719], [4.622, 4.742, 16.513], [1.936, 5.755, 14.08], [0.024, 2.829, 16.244], [1.949, 2.554, 12.471], [2.41, 8.458, 17.006], [5.421, 3.761, 10.82], [10.162, 4.846, 14.53], [4.217, 2.331, 12.802], [3.986, 10.07, 18.667], [2.692, 4.918, 18.586], [2.245, 4.071, 16.157], [4.137, 10.214, 16.016], [6.744, 3.097, 18.931]]}, "structure_after_r2SCAN": {"cell_angstrom": [10.5, 10.5, 30.0], "elements": "O O O Si O Si Si Si Si O O O Si O O Si O O Si O Si O O Si O Si O Si O Si O O O O O Si O O Si O Si O O O O O O Si O O O O O O O Si O Si Si Si Si O Si O O O O O Si O O O O Hf O Hf Hf O O O O O O O O O Hf Hf O O O Hf O Hf O O O O Hf O Hf O O O Hf O Hf Hf O O O O Hf Hf Hf O Hf Hf O Hf O O O Hf Hf Hf O O O Hf O Hf O O O O O O O O Hf O O O Nd Nd Ba O O O Ba Ba O O O O Nd O Nd O Ba O", "tags": "101001111001011111000011000010001111110101010010000100011110101101010100221221221222211121211122222122112111212212211112111122121221112121111222111111111111111111", "positions_angstrom": [[5.503, 6.397, 10.854], [8.64, 5.703, 7.777], [1.956, 9.743, 9.322], [5.654, 4.928, 6.967], [6.681, 10.021, 9.076], [6.077, 0.965, 9.338], [3.898, 3.274, 16.008], [4.492, 5.167, 11.128], [1.756, 4.872, 9.501], [6.353, 4.644, 8.414], [8.553, 8.902, 7.659], [1.409, 2.76, 18.256], [1.719, 0.686, 8.758], [8.517, 0.38, 12.578], [7.604, 6.808, 12.417], [9.664, 0.341, 11.416], [4.947, 0.678, 10.518], [10.002, 1.924, 11.23], [2.967, 1.622, 6.189], [2.766, 3.223, 5.878], [8.082, 9.222, 9.156], [2.188, 3.916, 8.247], [7.632, 7.858, 9.951], [1.006, 2.557, 11.159], [8.873, 7.211, 5.63], [7.969, 4.474, 8.624], [9.904, 9.843, 5.618], [2.728, 4.519, 6.831], [4.029, 2.193, 14.83], [0.227, 0.651, 6.159], [0.451, 7.987, 6.999], [4.494, 1.259, 5.695], [8.406, 2.288, 14.498], [9.124, 10.084, 10.066], [8.062, 4.363, 10.232], [2.731, 8.379, 9.594], [1.691, 1.714, 9.956], [4.019, 4.791, 12.601], [8.563, 2.838, 6.236], [1.904, 0.787, 16.346], [8.208, 5.837, 6.206], [7.142, 1.934, 10.046], [2.876, 1.287, 7.783], [6.128, 0.931, 13.455], [8.455, 3.114, 7.85], [5.592, 3.574, 6.102], [0.552, 10.096, 11.814], [9.53, 8.482, 6.445], [0.432, 0.506, 7.774], [6.58, 5.996, 6.159], [1.726, 0.815, 5.497], [2.045, 7.967, 11.047], [4.114, 5.325, 7.093], [0.811, 6.047, 8.786], [7.326, 1.817, 5.821], [6.717, 7.424, 11.25], [3.378, 9.934, 12.115], [4.682, 9.652, 11.135], [1.839, 9.162, 12.219], [1.43, 6.865, 7.534], [7.581, 1.584, 13.335], [1.761, 5.754, 6.382], [6.966, 3.311, 10.843], [0.865, 4.091, 10.584], [8.563, 4.352, 5.55], [3.186, 5.363, 10.144], [5.712, 1.647, 7.934], [4.271, 8.722, 9.88], [5.797, 2.002, 6.363], [5.941, 8.842, 11.78], [2.737, 7.598, 8.164], [9.898, 2.016, 5.855], [8.154, 2.936, 22.1], [9.628, 9.935, 23.485], [4.22, 6.591, 17.948], [9.63, 2.935, 23.485], [1.791, 8.185, 22.382], [6.85, 9.993, 18.234], [0.424, 4.683, 23.852], [2.904, 6.435, 22.097], [1.419, 6.573, 18.287], [5.625, 6.437, 21.903], [8.483, 1.186, 23.913], [3.232, 4.685, 23.911], [8.152, 6.438, 22.101], [4.401, 4.627, 19.789], [5.403, 2.895, 19.792], [2.642, 1.078, 18.32], [0.423, 8.186, 23.855], [8.848, 8.437, 16.397], [5.624, 9.935, 21.904], [5.389, 9.914, 19.686], [1.457, 4.667, 20.241], [0.134, 6.461, 19.801], [0.377, 2.934, 21.897], [5.672, 1.185, 23.86], [2.906, 2.935, 22.096], [8.483, 8.187, 23.914], [4.378, 2.934, 23.487], [4.002, 2.591, 17.504], [7.041, 1.186, 22.389], [3.231, 1.186, 23.91], [7.441, 5.909, 15.457], [1.465, 9.79, 18.369], [7.043, 4.686, 22.387], [9.51, 8.281, 19.818], [5.435, 6.506, 19.762], [8.066, 1.234, 18.688], [0.375, 9.934, 21.898], [6.847, 4.788, 20.24], [0.375, 6.436, 21.898], [8.484, 4.688, 23.912], [5.715, 6.235, 16.349], [7.039, 8.187, 22.39], [1.793, 4.684, 22.382], [4.238, 1.258, 19.754], [2.788, 8.143, 18.46], [0.161, 2.934, 19.817], [6.763, 6.458, 18.122], [4.375, 9.935, 23.488], [9.485, 4.627, 20.103], [7.307, 3.003, 12.379], [9.424, 10.272, 18.11], [8.12, 4.669, 18.682], [1.792, 1.186, 22.381], [9.628, 6.436, 23.484], [6.78, 8.165, 20.14], [5.672, 4.685, 23.857], [1.527, 1.137, 20.194], [4.376, 6.434, 23.487], [5.627, 2.934, 21.903], [8.208, 8.25, 18.277], [9.216, 6.334, 18.286], [9.434, 1.253, 20.157], [3.23, 8.185, 23.909], [1.52, 8.169, 20.273], [0.423, 1.186, 23.852], [5.306, 7.77, 15.268], [4.254, 8.177, 19.97], [6.753, 1.155, 20.255], [0.124, 9.994, 19.851], [2.903, 9.936, 22.098], [8.152, 9.936, 22.101], [5.671, 8.185, 23.862], [0.544, 9.406, 16.258], [8.383, 4.859, 13.799], [7.485, 8.582, 14.342], [1.638, 8.698, 13.71], [9.256, 2.956, 18.141], [4.997, 4.46, 15.864], [2.166, 6.127, 14.372], [0.28, 2.79, 15.782], [1.921, 2.44, 12.443], [2.36, 8.183, 16.416], [5.398, 3.774, 10.762], [10.437, 4.961, 14.278], [4.185, 2.388, 12.687], [4.016, 9.893, 18.065], [2.709, 4.716, 18.299], [2.489, 4.097, 15.957], [4.031, 9.99, 15.4], [6.779, 2.941, 18.335]]}, "notes_on_the_results": {"known_limit": "Where our DFT code holds a lanthanide's 4f shell in the core, it uses pslibrary's PAW files with an added f projector. That projector was set by agreement with VASP, so a repeat in VASP isn't wholly independent. "}, "run_times": ["melt and quench of 2 cells with the learned potential PET-MAD, 64 runs (162 atoms): 2,136 to 4,537 s each on 4 vCPUs (AMD EPYC, Intel Xeon).", "r²SCAN relaxation in our DFT code, 128 runs (162 atoms): 134 to 1,223 s each on 16 vCPUs (AMD EPYC, Intel Xeon).", "HSE06 single point in our DFT code, 4 runs (162 atoms): 414 to 756 s each on 16 vCPUs (AMD EPYC, Intel Xeon)."]}